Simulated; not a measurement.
{"formula": "Hf4NiZn3", "space_group": "P4/mmm", "property": "plasma frequency and Fermi velocity", "method": {"name": "r²SCAN", "program": "The DFT code and BoltzTraP2 26.3.1", "known_error": "In our tests on 28 metals, its plasma frequencies missed the measured ones by 13% in the median and were mostly too high, most of all in the magnets Fe and FeSn, at 1.7 and 2.6 times the measured."}, "notes": ["BoltzTraP2 interpolated the bands from 3364 irreducible k-points. The sums over the Fermi surface are at 300 K, without spin–orbit coupling. The plasma frequency is Drude's, unscreened. All electrons are taken to have one mean free path λ, which isn't calculated. Correlations that make electrons heavier are left out.", "These are the figures of the magnetic order that is given, and can change much with that order.", "The remaining notes are on the crystal's structure and ground state.", "r²SCAN can give a metal moments that are too large, or that the real one lacks, and can choose the wrong order."], "caution": "The crystal's structure or ground state is in some doubt; see the notes after the results.", "structure": {"cell": {"a": 3.245, "c": 13.074}, "sites": [["Hf", "2g", 0, 0, 0.1173], ["Hf", "2g", 0, 0, 0.3724], ["Ni", "1c", 0.5, 0.5, 0], ["Zn", "1d", 0.5, 0.5, 0.5], ["Zn", "2h", 0.5, 0.5, 0.2455]], "relaxed_in": "r²SCAN", "starting_structure": "a calculated one from the Alexandria database"}, "values": {"plasma_frequency_eV": 2.58, "rms_fermi_velocity_1e5_m_per_s": 2.99, "resistivity_times_mean_free_path_1e-16_ohm_m2": 24.5, "lowest_plasma_frequency_eV": 1.21, "highest_plasma_frequency_eV": 3.05, "resistivity_times_mean_free_path_along_best_axis_1e-16_ohm_m2": 17.8, "resistivity_times_mean_free_path_along_worst_axis_1e-16_ohm_m2": 98.6}, "ground_state": {"method": "r²SCAN", "program": "dft", "energy_above_hull_meV_per_atom": 55, "magnetic_order": "antiferromagnetic", "kind_of_order_is_decided_in_this_method": false}, "notes_on_the_results": {"notes": ["The plasma frequency is 3.05 eV in the ab plane and 1.21 along c, with a root mean square of 2.58. On their own k-mesh, these sums have 0.49 states per eV and atom at the Fermi level.", "The resistivity times λ is 17.8 × 10⁻¹⁶ Ω m² in the ab plane and 98.6 along c, with a harmonic mean of 24.5.", "The remaining notes are on the crystal's structure and ground state.", "The magnetic order is undecided, since the lowest states are too close to rank with confidence."]}, "run_times": {"this_property": ["r²SCAN single point with band energies, 18 runs (16 atoms, 338 k-points, spin-polarised): from 33 s (bands at 45 k-points) to 2.7 min (bands at 561 k-points) on 16 vCPUs (AMD EPYC), summing to 34 min.", "BoltzTraP2, band interpolation and Boltzmann transport, 5 runs (16 atoms, 20 bands): from 5 s (45 irreducible k-points) to 16 s (1,305 irreducible k-points) on 4 vCPUs (Intel Xeon), summing to 40 s.", "BoltzTraP2, band interpolation and Boltzmann transport (16 atoms, 20 bands, 3,364 irreducible k-points): 98 s on 32 vCPUs (AMD EPYC).", "Together these used 10 vCPU-hours."]}}